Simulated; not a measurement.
{"formula": "Tl2Hg2NiCl8", "space_group": "C2/m", "property": "relaxed structure and formation energy", "method": {"name": "r²SCAN+U+rVV10 (U = 2.4 eV on Ni)", "program": "our DFT code", "known_error": "On oxides and halides with a U in our tests, it missed measured formation enthalpies by 0.03 eV per atom and volumes by 2% on average. Its competing phases and elements may have used any of our builds. Put on one zero, their energies agreed within 0.13 meV per atom in nine of ten, but about one magnetic run in fifty ended in another state."}, "notes": ["The values with spin–orbit coupling rest on a further run, with no atom moved and the spins started along c. All the others leave it out. In our tests on six compounds, our DFT code and VASP differed by 0.01 eV per atom on average in the coupling's effect on the formation energy.", "The hull is built from a list of measured and predicted phases of these elements, in the same method. Most of those were relaxed by a learned potential and then loosely by DFT, which in a few left the potential's cell as it was.", "The energies of the metals with a U, and of O₂, F₂ and Cl₂, each have a shift that is fitted to measured formation enthalpies.", "A label such as Cl1 counts that element's sites, in the structure's order.", "Our list of phases has no other structure of this formula, so none was compared.", "Its gap is called direct or indirect in the zone of the magnetic cell, which is twice as large as the crystal's primitive cell and folds its bands.", "In our tests on five chlorides and bromides, the gap in r²SCAN with a U was up to 1.5 eV too narrow.", "r²SCAN+U+rVV10 can choose the wrong magnetic order, or give one to a crystal that really has none."], "values": {"formation_energy_eV_per_atom": -0.935, "energy_above_hull_meV_per_atom": 39, "band_gap_eV": 2.53, "gap_is_direct": false, "least_direct_gap_eV": 2.54, "density_g_per_cm3": 5.71, "volume_Å3_per_atom": 25.76, "magnetic_order": "antiferromagnetic", "kind_of_order_is_decided_in_this_method": true, "net_moment_μB_per_formula_unit": 0.0, "formation_energy_with_spin_orbit_eV_per_atom": -0.904, "band_gap_with_spin_orbit_eV": 2.53, "dimensions_of_bonding": 3, "is_polar": false, "nearest_neighbours_Å": {"Hg–Cl": 2.32, "Ni–Cl": 2.34, "Tl–Cl": 3.08}, "neighbours": {"Tl": "10 Cl at 3.08 to 3.54 Å", "Hg": "4 Cl (1 at 2.32, 1 at 2.36 and 2 at 2.93 Å, the nearest two 178° apart) [HgCl₄, with angles of 68, 83, 99 and 178°; 1 more Cl at 3.31 Å]", "Ni": "6 Cl (4 at 2.34 and 2 at 2.82 Å) [NiCl₆ octahedron, uneven bonds, angles 85 to 95°]", "Cl1": "1 Hg at 2.36 Å, 1 Ni at 2.82 Å (Hg–Cl–Ni 83°) and 2 Tl at 3.54 Å", "Cl2": "1 Hg at 2.32 Å and 2 Tl at 3.38 and 3.39 Å", "Cl3": "1 Ni at 2.34 Å, 1 Hg at 2.93 Å and 3 Tl (1 at 3.08, 1 at 3.29 and 1 at 3.37 Å)"}, "shortest_distances_of_other_pairs_Å": {"Hg–Ni": 3.44}, "lowest_mixture_of_other_formulas": [{"formula": "TlHgCl3", "space_group": "Pnma", "share_of_atoms": 0.769, "formation_energy_eV_per_atom": -0.955, "structure_is_from": "the Materials Project"}, {"formula": "NiCl2", "space_group": "R-3m", "share_of_atoms": 0.231, "formation_energy_eV_per_atom": -1.039, "structure_is_from": "the Materials Project"}], "energy_above_that_mixture_meV_per_atom": 39}, "structure": {"cell": {"a": 11.332, "b": 6.835, "c": 9.011, "beta": 106.37}, "sites": [["Tl", "4i", 0.4022, 0, 0.1668], ["Hg", "4i", 0.1407, 0, 0.3923], ["Ni", "2a", 0, 0, 0], ["Cl", "4i", 0.0733, 0, 0.7264], ["Cl", "4i", 0.35, 0, 0.5189], ["Cl", "8j", 0.1421, 0.2391, 0.1223]], "relaxed_in": "r²SCAN+U+rVV10 (U = 2.4 eV on Ni)", "before_relaxation": {"source": "a calculated one, made by putting other elements into a structure from the Materials Project or the Crystallography Open Database and relaxing it with the learned potential PET-OMat", "space_group": "C2/m", "cell": {"a": 11.539, "b": 6.917, "c": 10.113, "beta": 109.05}, "sites": [["Tl", "4i", 0.3951, 0, 0.1535], ["Hg", "4i", 0.1334, 0, 0.4001], ["Ni", "2a", 0, 0, 0], ["Cl", "4i", 0.0808, 0, 0.6933], ["Cl", "4i", 0.3467, 0, 0.4985], ["Cl", "8j", 0.1285, 0.2227, 0.1133]]}}, "notes_on_the_results": {"notes": ["A learned potential took the first steps in at least one of the crystal's relaxations, and DFT finished the one that gave this structure. No distortion of lower symmetry was looked for, except any that an order of spins or orbitals brings, so the crystal may be unstable against one.", "Through its 10 Cl, Tl shares faces with 1 Tl, 1 Hg and 2 Ni, edges with 3 Tl, 2 Hg and 1 Ni, and corners with 6 Tl and 3 Hg. Through its 4 Cl, Hg shares faces with 1 Tl and 1 Ni, edges with 2 Tl, and corners with 3 Tl. Through its 6 Cl, Ni shares faces with 4 Tl and 2 Hg, and edges with 2 Tl.", "The crystal's strongest bonds, judged by their lengths, formed layers before its relaxation, and now form a three-dimensional network. A bond that joins them, Tl–Cl, has shortened from 3.80 to 3.38 Å.", "The formation energy is relative to hcp Tl, solid Hg, Ni's fitted energy and Cl₂'s fitted energy.", "Occupations of the d shells' natural orbitals, out of 1 for each spin, with U = 2.4 eV on Ni: Ni, majority 1.00 × 4, 0.99 and minority 1.00 × 3, 0.24, 0.09."]}, "run_times": {"relaxation_and_ground_state": ["Our DFT code, r²SCAN+U+rVV10 single point, 5 runs (13 atoms): from 11 s (18 k-points, light settings) to 46 s (24 k-points, spin-polarised) on 4 vCPUs (Intel Xeon), summing to 2.5 min.", "Our DFT code, r²SCAN+U+rVV10 single point, 28 runs (light settings): from 7 s (26 atoms, 12 k-points, spin-polarised) to 39 s (26 atoms, 36 k-points, spin-polarised) on 16 vCPUs, summing to 7.8 min.", "Our DFT code, r²SCAN+U+rVV10 relaxation, 11 runs: from 7 s (13 atoms, 30 k-points, 2 steps) to 1.8 min (26 atoms, 72 k-points, spin-polarised, 2 steps) on 16 vCPUs, summing to 5.4 min.", "Our DFT code, r²SCAN+U+rVV10 search for the lowest filling of the orbitals (26 atoms, 6 k-points, spin-polarised, light settings): 20 s on 16 vCPUs (AMD EPYC).", "Our DFT code, r²SCAN+U+rVV10 single point, 24 runs (spin-polarised): from 9 s (13 atoms, 72 k-points, light settings) to 72 s (26 atoms, 36 k-points, light settings) on 16 vCPUs (Intel Xeon), summing to 10 min.", "Our DFT code, r²SCAN+U+rVV10 relaxation, 10 runs (spin-polarised): from 15 s (13 atoms, 30 k-points, 2 steps) to 3.7 min (26 atoms, 72 k-points, 2 steps) on 16 vCPUs (Intel Xeon), summing to 13 min.", "Our DFT code, r²SCAN+U+rVV10 single point with band energies, 3 runs (26 atoms, 72 k-points, spin-polarised): from 2.0 min (bands at 30 k-points) to 3.9 min (bands at 54 k-points) on 16 vCPUs (Intel Xeon), summing to 9.7 min.", "Our DFT code, r²SCAN+U+rVV10 single point with band energies (26 atoms, 12 k-points, bands at 15 k-points, spin-polarised): 2.1 min on 4 vCPUs (Intel Xeon).", "Our DFT code, r²SCAN+U+rVV10+SOC single point with band energies (26 atoms, 12 k-points, bands at 15 k-points): 7.0 min on 16 vCPUs (Intel Xeon).", "Together these used 15 vCPU-hours."]}}